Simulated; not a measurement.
{"formula": "CoPd2Pt", "space_group": "P4mm", "property": "surface energy and work function", "of": {"face": "(1 0 1)", "terminations": ["Co, with Pt at 0.69 Å beneath it as cut", "Pd, with Pd at 0.60 Å and Pt at 1.18 Å beneath it as cut"]}, "method": {"name": "r²SCAN on a slab", "program": "dft", "known_error": "In our r²SCAN tests on four faces of Fe and Ni, work functions were 0.25 to 1.0 eV too low, and Fe's mean surface energy matched measurement; other magnets' are untested."}, "notes": ["The slab was started in the crystal's magnetic order, and no other was tried at the face.", "The surface stress is rough: in our test on one face of a metal, it went from 0.8 to 1.9 N/m with the mesh and the thickness.", "The moments are sizes, for each element's outermost atoms, however deep those lie. Each is within a sphere whose radius is about 0.4 of its atom's shortest bond, so a change in that bond at the face changes the value by that alone.", "The cut breaks 18.1 Pd–Pd (2.71 to 2.81 Å), 9.1 Co–Pd (2.62 Å), 9.1 Co–Pt (2.61 Å), 9.1 Pd–Pt (2.82 Å), 4.5 Co–Co (2.71 Å) and 4.5 Pt–Pt (2.71 Å) bonds per nm², for the two new faces together.", "The slab's two sides differ, so its energy and stress are their means, and any pair of numbers is in the order of the terminations.", "The slab is bare and stoichiometric. A learned potential (PET-OMat) chose its cut and starting positions, from which r²SCAN relaxed it, with its middle held. A reconstruction may have been missed, and no other thickness was tried.", "The values leave out spin–orbit coupling.", "The remaining notes are on the crystal's structure and ground state.", "r²SCAN puts the magnetic metals Cr, Fe and Co too low in energy beside many of their compounds, so one that has been made can seem unstable, most of all where that element is among its competing phases.", "r²SCAN can give a metal moments that are too large, or that the real one lacks, and can choose the wrong order."], "values": {"mean_surface_energy_J_per_m2": 1.82, "work_function_eV": [4.79, 4.85], "mean_tensile_surface_stress_averaged_over_directions_N_per_m": 1.6, "outer_atoms_move_out_from_slab_middle_A": [{"Co": -0.31}, {"Pd": -0.07}], "moment_within_spheres_of_topmost_atoms_μB": [{"Co": 2.25, "Pt": 0.37, "Pd": 0.22}, {"Co": 2.3, "Pt": 0.29, "Pd": 0.35}], "their_moment_within_spheres_in_the_crystal_μB": [{"Co": 2.27, "Pt": 0.36, "Pd": 0.2}, {"Co": 2.27, "Pt": 0.36, "Pd": 0.37}]}, "structure": {"cell": {"a": 2.713, "c": 7.678}, "sites": [["Co", "1a", 0, 0, 0], ["Pd", "1a", 0, 0, 0.4997], ["Pd", "1b", 0.5, 0.5, 0.2325], ["Pt", "1b", 0.5, 0.5, 0.7695]], "relaxed_in": "r²SCAN", "starting_structure": "a calculated one from the Alexandria database", "slab": {"atoms": 16, "thickness_A": 10.2, "surface_cell": {"a": 2.71, "b": 8.14, "gamma": 90.0}}}, "ground_state": {"method": "r²SCAN", "program": "dft", "energy_above_hull_meV_per_atom": 5, "magnetic_order": "ferromagnetic"}, "notes_on_the_results": {"notes": ["Another cut of this face gives 1.83 J/m², as the mean of its two sides."]}, "run_times": {"this_property": ["The learned potential PET-OMat, first guess at the structure, which DFT may not use (4 atoms): 8 s on 4 vCPUs (Intel Xeon).", "The learned potential PET-OMat, screening and relaxations of candidate slabs, 3 runs (at most 96 atoms): from 26 s (1 face) to 2.1 min (14 faces) on 16 vCPUs (AMD EPYC), summing to 3.1 min.", "r²SCAN relaxation in a fixed cell, 6 runs (spin-polarised, cell with vacuum): from 26 s (8 atoms, 196 k-points, 4 steps) to 2.6 min (32 atoms, 42 k-points, 6 steps) on 16 vCPUs, summing to 9.8 min.", "r²SCAN single point, 4 runs (spin-polarised): from 79 s (4 atoms, 3,600 k-points) to 4.0 min (4 atoms, 3,640 k-points) on 4 vCPUs (Intel Xeon), summing to 12 min.", "r²SCAN single point, 6 runs (spin-polarised): from 54 s (16 atoms, 140 k-points, cell with vacuum) to 4.0 min (32 atoms, 80 k-points, cell with vacuum) on 16 vCPUs, summing to 12 min.", "Together these used 7.4 vCPU-hours.", "These runs were for 6 cuts of its faces together."]}}